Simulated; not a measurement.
{"formula": "ZnCl2", "space_group": "Pna2_1", "property": "band gap under pressure", "method": {"name": "r²SCAN+rVV10, from cells of slightly less and more volume with the shape and atoms relaxed, at 0 K", "program": "dft", "known_error": "In our tests of r²SCAN on nine mostly stiff crystals without moments, the gap's dE/d ln V was on average 1.0 eV from the measured one and its dE/dP 7 meV per GPa, though a soft crystal's error per GPa can be many times that."}, "notes": ["The remaining notes are on the crystal's structure and ground state.", "The gap of a halide in r²SCAN+rVV10 is typically 25 to 35% too narrow, by our tests."], "caution": "Some of these results are doubtful; see the notes after them.", "values": {"gap_slope_with_pressure_meV_per_GPa": -26.5, "gap_slope_with_log_volume_eV": 0.41, "least_direct_gap_slope_with_log_volume_eV": 0.41, "hydrostatic_bulk_modulus_GPa": 15.6}, "measured": ["Measured on ZnCl2 (low-pressure phase): bulk modulus 15.1 GPa.", "Measured on ZnCl2 (distorted CdI2 type): bulk modulus 45 GPa (high-pressure form)."], "structure": {"cell": {"a": 6.367, "b": 7.518, "c": 6.055}, "sites": [["Zn", "4a", 0.0839, 0.125, 0], ["Cl", "4a", 0.0751, 0.1259, 0.3755], ["Cl", "4a", 0.0807, 0.6268, 0.3744]], "relaxed_in": "r²SCAN+rVV10", "starting_structure": "a calculated one from the Materials Project"}, "ground_state": {"method": "r²SCAN+rVV10", "program": "dft", "energy_above_hull_meV_per_atom": 0, "band_gap_eV": 4.61, "magnetic_order": "none"}, "notes_on_the_results": {"notes": ["With 2% less and more volume (steps of 0.02 in ln V), and the shape and atoms relaxed, the pressure changes by +0.34 and −0.29 GPa, which is a bulk modulus of 15.6 GPa. Each 1% of volume changes a by 0.20%, b by 0.53% and c by 0.27%.", "The r²SCAN+rVV10 gap changes by −8 meV when squeezed and by +9 meV when stretched, so dE/d ln V is 0.41 eV and dE/dP is −26.5 meV per GPa.", "The gap stays direct, so the least direct gap has nearly the same slope.", "A slope of under 1 eV in the volume is within the method's error, so even its sign is unsure."]}, "run_times": {"this_property": ["r²SCAN+rVV10 relaxation in a fixed cell, 8 runs (12 atoms, 150 k-points): from 6 s (1 step) to 32 s (4 steps) on 16 vCPUs, summing to 2.4 min.", "r²SCAN+rVV10 single point with band energies, 3 runs (12 atoms, 36 k-points, bands at 47 k-points): 5 to 9 s each on 16 vCPUs, summing to 23 s.", "Together these used 45 vCPU-minutes."]}}